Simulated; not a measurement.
{"step": "CHCC* → CCC* + H*", "face": "D0₂₃-ZrAl₃(110)", "about": "Part of a network of reactions for the thermal atomic layer deposition of ZrAl3 on itself. The slab was cut from the crystal at rev-vdW-DF2's lattice (a = 4.007, c = 17.296 Å), and is 8.6 Å thick, with its lowest 57% of atoms held and Al outermost. In rev-vdW-DF2 it had the lowest surface energy of 26 endings of 5 low-index faces that aren't polar, each in its smallest cell, at chemical potentials midway between those of the film's equilibria with its two neighbouring solids. In rev-vdW-DF2's tests of this slab with Cl, CO and an adatom, a finer k-mesh than the energies' moved an energy of adsorption by up to 0.03 eV (1.9%), a wider cell (where the site was the same) by 0.01 eV (0.7%), and more held layers by 0.05 eV (3.6%), where the percentages are of those energies' mean size. The film is taken to be this form of the crystal, though it may grow in another, or be amorphous.", "method": "Plane-wave PAW DFT in our DFT code. rev-vdW-DF2 made the structures and vibrations, from starts that learned potentials proposed, and r²SCAN+rVV10, optB88-vdW and RPBE are single points on those structures. optB88-vdW is close kin to rev-vdW-DF2, so their agreement shows little, and RPBE has no dispersion, so it binds large fragments too weakly. A star marks what is adsorbed. Each fragment is alone in its cell on a clean face, where a film that grows is crowded and rough. Energies are electronic, with no zero-point energy unless they say so. The slab is Al66Zr18, with its lowest 48 atoms held, in a cell of 1.47 nm² by 25 Å, with a dipole correction. Its k-mesh is 2×2 shifted for structures and 3×3 shifted for energies, which are extrapolated from a Gaussian smearing of 0.2 eV. Each energy had a search for lower electronic states. rev-vdW-DF2's also tested for a magnet, and the other methods have spin only where it found one. Wavenumbers are with the slab held still, so by the reduced mass the stretch of a bond to one of its atoms is too low, by up to about half where that atom is much the lighter. Reactants and products are each at their lowest found, and apart, from runs that aren't among those timed here. Atoms count as bonded within 1.22 times the sum of their covalent radii plus 0.1 Å, and hollows of different stacking aren't told apart.", "search": "The learned potential PET-MAD began 18 scans and 40 guesses with the bonds half made, and refined the lowest, which it also tried at 24 other places. Another learned potential climbed from 32 copies of the lowest tops. DFT tried 1 of the lowest paths, and a lower one may exist. Moves between sites and conformers are taken to be faster than the step. One calculator jumped between all these structures, which is the likely cause of any warning on its trajectory's energy.", "known_errors": ["Against 15 barriers of small molecules on Ru, Rh, Ir and NiAl, derived from measurements (three are those of functionals that match molecular beams, one of them RPBE), the mean absolute error was 0.41 eV (46% of the mean size) in rev-vdW-DF2, 0.50 (55%) in r²SCAN+rVV10, 0.35 (39%) in optB88-vdW and 0.16 (18%) in RPBE. On average rev-vdW-DF2 put the 7 from the gas 0.56 eV (77%) too low, the 5 splittings on the surface 0.29 eV (31%) too low and the 3 recombinations 0.28 eV (22%) too high. In rev-vdW-DF2, 29 differences between them of over 0.2 eV (0.87 on average) were 58% off, and 86% had the right sign. So rev-vdW-DF2 missed our pass mark (0.2 eV and 25%, with differences under 50% off and 85% right in sign). RPBE met it. Trends between faces are barely tested. No measured case had a halogen, a precursor or a large ligand, or was on Mo or a silicide.", "A random 162 steps were searched again on PET-MAD alone, about three times as hard and from another seed. In rev-vdW-DF2 its top was over 0.1 eV lower (about 14% of a typical barrier) in 24, and that much higher in 11. Only 10 of the lower ones were converged saddles that lead to the products, and those were at most 0.5 eV lower.", "As a test of the program alone, VASP made r²SCAN+rVV10 single points on the same structures for 1099 steps of smaller fragments without spin. Its barriers differed from our DFT code's by a mean 0.004 eV (0.6% of their mean size), and by at most 0.03."], "outcome": "The top is a saddle that was converged on DFT's forces, with a negative curvature along its mode. DFT relaxations from its two sides gave the structures before and after it. Those could stop at 0.05 eV/Å, so either may be a shelf and no true minimum.", "top_above_the_reactants_eV": {"rev-vdW-DF2": 1.09, "r²SCAN+rVV10": 1.13, "optB88-vdW": 1.08, "RPBE": 1.21, "range": "0.13 eV, 12% of their mean size (0.05 eV without RPBE)"}, "reaction_energy_eV": {"rev-vdW-DF2": -0.24, "r²SCAN+rVV10": -0.3, "optB88-vdW": -0.27, "RPBE": -0.13, "range": "0.17 eV, 72% of their mean size (0.06 eV without RPBE)", "signs": "agree"}, "rates": {"about": "By transition-state theory, at kT/h over the highest in free energy of the top and the two sides, with no tunnelling, diffusion or count of equivalent paths. Where two fragments meet, a constant is per site, and is to be multiplied by both coverages. The adsorbate's atoms vibrate harmonically on a rigid slab, with imaginary modes and those under 50 cm⁻¹ raised to that, which understates the entropy of what is loosely bound.", "°C": [200, 300, 400], "forward": {"rev-vdW-DF2_zero_point_change_to_the_top_eV": -0.14, "rev-vdW-DF2_prefactor_over_the_top_at_300_°C_per_s": "8.4e+12", "log10_rate_constant_per_s": {"rev-vdW-DF2": [2.8, 4.6, 5.9], "r²SCAN+rVV10": [2.3, 4.2, 5.6], "optB88-vdW": [2.8, 4.6, 5.9], "RPBE": [1.5, 3.5, 5.0], "range": [1.3, 1.1, 0.9], "range_without_RPBE": [0.5, 0.4, 0.3]}}, "backward": {"rev-vdW-DF2_zero_point_change_to_the_top_eV": -0.04, "rev-vdW-DF2_prefactor_over_the_top_at_300_°C_per_s": "1.4e+13", "log10_rate_constant_per_s": {"rev-vdW-DF2": [-0.6, 1.9, 3.6], "r²SCAN+rVV10": [-1.7, 0.9, 2.8], "optB88-vdW": [-0.9, 1.6, 3.4], "RPBE": [-0.7, 1.8, 3.5], "range": [1.1, 1.0, 0.8], "range_without_RPBE": [1.1, 1.0, 0.8]}}}, "in_rev-vdW-DF2": {"apart": {"CHCC*": "C to 2 Al and 1 Zr; C to 1 Zr; C to 2 Al", "CCC*": "C to 2 Al and 1 Zr (×2); C to 1 Zr", "H*": "H to 2 Al"}, "along_the_path": {"before": {"eV_against_the_top_on_the_structures_mesh": -1.1, "parting_C3–H4_Å": 1.1, "bonded": "C to 2 Al and 1 Zr (×2); C to 1 Zr"}, "top": {"eV_against_the_top_on_the_structures_mesh": 0.0, "parting_C3–H4_Å": 1.7, "bonded": "C to 2 Al and 1 Zr (×2); C to 1 Zr; H to 1 Al"}, "after": {"eV_against_the_top_on_the_structures_mesh": -1.29, "parting_C3–H4_Å": 3.13, "bonded": "C to 2 Al and 1 Zr (×2); C to 1 Zr; H to 2 Al"}}, "at_the_top": {"bonds_to_the_slab_Å": {"C1–Al(s)": [1.98, 2.0], "C1–Zr(s)": [2.62], "C2–Zr(s)": [2.39], "C3–Al(s)": [1.97, 2.19], "C3–Zr(s)": [2.49], "H4–Al(s)": [1.69]}, "own_bonds_Å": {"C1–C2": 1.32, "C2–C3": 1.32}, "bader_charge_e": -3.05, "bader_charges_e": {"C1": -1.2, "C2": -0.45, "C3": -1.0, "H4": -0.4}, "work_function_eV": {"clean": 4.21, "with_it": 4.38}, "d_band_centre_of_the_bonded_atoms_when_clean_eV": 1.24, "largest_move_of_a_slab_atom_Å": 0.25, "wavenumbers_cm-1": "1061i 230 272 343 391 419 508 558 615 1200 1500 1704", "structure_Å": "C1 0.00 0.00 0.71; C2 -0.99 0.81 1.01; C3 -1.98 1.68 0.92; H4 -1.61 3.14 1.71; Zr(s) -1.15 1.12 -1.36; Al(s) 1.65 0.63 -0.18; Al(s) -0.59 -1.68 -0.19; Al(s) -1.71 3.70 0.12; Al(s) -3.78 1.59 0.11"}}, "run_times": ["a search for a fragment's poses with the learned potential PET-MAD (88 atoms): 423 s on 16 vCPUs (Intel Xeon).", "a search for a step's saddles with the learned potential PET-MAD (88 atoms): 1,020 s on 16 vCPUs (AMD EPYC).", "rev-vdW-DF2 search for a saddle and its ends in our DFT code, with the learned potential PET-MAD choosing the steps (88 atoms): 1,780 s on 16 vCPUs (Intel Xeon).", "rev-vdW-DF2 relaxation of a slab in our DFT code (84 atoms): 34 s on 16 vCPUs (Intel Xeon).", "rev-vdW-DF2 single point on a slab in our DFT code, with a search for lower electronic states, 3 runs (84 to 88 atoms): 63 to 400 s each on 16 vCPUs (AMD EPYC, Intel Xeon).", "r²SCAN+rVV10 single point on a slab in our DFT code, with a search for lower electronic states, 2 runs (84 to 88 atoms): 99 to 203 s each on 16 vCPUs (AMD EPYC, Intel Xeon).", "optB88-vdW single point on a slab in our DFT code, with a search for lower electronic states, 2 runs (84 to 88 atoms): 56 to 79 s each on 16 vCPUs (AMD EPYC, Intel Xeon).", "RPBE single point on a slab in our DFT code, with a search for lower electronic states, 2 runs (84 to 88 atoms): 29 to 31 s each on 16 vCPUs (AMD EPYC).", "searches for saddles and their ends with a learned potential, and not DFT (88 atoms): 20 s on one shared H100.", "rev-vdW-DF2 force constants of an adsorbate by finite differences in our DFT code (88 atoms): 1,122 s on 16 vCPUs (Intel Xeon)."]}